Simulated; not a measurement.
{"formula": "CsBiCuCl6", "space_group": "C2", "property": "relaxed structure and formation energy", "method": {"name": "r²SCAN+rVV10", "program": "dft"}, "notes": ["A learned potential took the relaxation's first steps, and DFT finished it. No distortion of lower symmetry was looked for, except any that an order of spins or orbitals brings, so the crystal may be unstable against one.", "The values with spin–orbit coupling rest on a further run, with no atom moved and the spins started along c. All the others leave it out. In our tests on four compounds of Pb, formation energies lay 0.12 eV per atom below measured enthalpies on average without the coupling, and 0.03 below with it.", "The hull is built from a list of measured and predicted phases of these elements, in the same method. Most of those were relaxed by a learned potential and then loosely by DFT, which in a few left the potential's cell as it was.", "In our tests the cohesive energies of 22 transition metals missed by 0.4 eV per atom on average, and a compound carries its elements' errors in proportion.", "Without spin–orbit coupling, which lowers free atoms of Tl, Pb, Bi and Po, the cohesive energy is too high.", "A label such as Cl1 counts that element's sites, in the structure's order.", "The formation energy is relative to bcc Cs, rhombohedral Bi, fcc Cu and Cl₂ molecules.", "Our list of phases has no other structure of this formula, so none was compared.", "r²SCAN binds monovalent Cu in halides too weakly against divalent Cu and the metal, by 0.3 to 0.5 eV for each Cu atom in our tests against measurement. So it makes the real CuCl, CuBr and CuI unstable, and halides with less Cu too stable.", "Without a U, the gap in r²SCAN+rVV10 of a compound with moments on an open d shell can be several times too narrow.", "r²SCAN+rVV10 can choose the wrong magnetic order, or give one to a crystal that really has none."], "caution": "Some of these results are doubtful; see the notes after them.", "values": {"formation_energy_eV_per_atom": -1.324, "energy_above_hull_meV_per_atom": 62, "cohesive_energy_eV_per_atom": 3.03, "band_gap_eV": 1.26, "gap_is_direct": false, "least_direct_gap_eV": 1.3, "density_g_per_cm3": 3.46, "volume_Å3_per_atom": 32.92, "magnetic_order": "ferromagnetic", "kind_of_order_is_decided_in_this_method": false, "net_moment_μB_per_formula_unit": 1.0, "formation_energy_with_spin_orbit_eV_per_atom": -1.276, "band_gap_with_spin_orbit_eV": 1.24, "dimensions_of_bonding": 3, "is_polar": true, "nearest_neighbours_Å": {"Cu–Cl": 2.28, "Bi–Cl": 2.63, "Cs–Cl": 3.39}, "neighbours": {"Cs": "8 Cl (6 at 3.39 to 3.52 and 2 at 4.16 Å)", "Bi": "6 Cl (2 at 2.63, 2 at 2.74 and 2 at 2.79 Å) [BiCl₆ octahedron, angles 71 to 110°]", "Cu": "6 Cl (2 at 2.28, 2 at 2.30 and 2 at 2.96 Å)", "Cl1": "1 Cu at 2.28 Å, 1 Bi at 2.79 Å (Cu–Cl–Bi 99°) and 1 Cs at 3.39 Å", "Cl2": "1 Bi at 2.63 Å, 1 Cu at 2.96 Å (Bi–Cl–Cu 88°) and 2 Cs at 3.52 and 4.16 Å", "Cl3": "1 Cu at 2.30 Å, 1 Bi at 2.74 Å (Cu–Cl–Bi 101°) and 1 Cs at 3.40 Å"}, "shortest_distances_of_other_pairs_Å": {"Bi–Cu": 3.86}, "lowest_mixture_of_other_formulas": [{"formula": "Cs3Bi2Cl9", "space_group": "Pnma", "share_of_atoms": 0.389, "formation_energy_eV_per_atom": -1.798, "structure_is_from": "the Materials Project"}, {"formula": "CuCl2", "space_group": "C2/m", "share_of_atoms": 0.333, "formation_energy_eV_per_atom": -0.804, "structure_is_from": "the Materials Project"}, {"formula": "CsBi2Cl7", "space_group": "Pnma", "share_of_atoms": 0.278, "formation_energy_eV_per_atom": -1.507, "structure_is_by_analogy": true}], "energy_above_that_mixture_meV_per_atom": 62}, "structure": {"cell": {"a": 7.058, "b": 11.02, "c": 7.665, "beta": 96.38}, "sites": [["Cs", "2a", 0, 0, 0], ["Bi", "2b", 0, 0.6447, 0.5], ["Cu", "2b", 0, 0.2945, 0.5], ["Cl", "4c", 0.1317, 0.4388, 0.689], ["Cl", "4c", 0.196, 0.7813, 0.7368], ["Cl", "4c", 0.173, 0.1483, 0.6623]], "relaxed_in": "r²SCAN+rVV10", "before_relaxation": {"source": "a calculated one from the Alexandria database", "space_group": "C2", "cell": {"a": 7.36, "b": 11.39, "c": 7.68, "beta": 97.02}, "sites": [["Cs", "2a", 0, 0, 0], ["Bi", "2b", 0, 0.643, 0.5], ["Cu", "2b", 0, 0.2975, 0.5], ["Cl", "4c", 0.1099, 0.4377, 0.6989], ["Cl", "4c", 0.1757, 0.7765, 0.7423], ["Cl", "4c", 0.1779, 0.1555, 0.6548]]}}, "notes_on_the_results": {"notes": ["Another state ties with parallel spins, which are shown by convention.", "The lowest orders that were compared lie within 1 meV per magnetic atom of each other, so in this method the crystal would order only below about 10 K, if at all, unless other pairs of spins couple more strongly.", "Through its 6 Cl, Bi shares edges with 3 Cu. Through its 6 Cl, Cu shares edges with 3 Bi. That count leaves out Cs.", "The magnetic order is undecided, since the lowest states are too close to rank with confidence.", "The gap depends on the order: in r²SCAN+rVV10 and on the same k-points, another state, with opposed spins and no net moment, has a gap that is 0.06 eV wider.", "The band gap runs from the top of the valence bands at a point near k = (0.37, 0, −0.5) in the majority spin to the bottom of the conduction bands at the zone-boundary point k = (0, 1, 0.5) in the other. The least direct gap within one spin lies at a point near k = (0, 0.6, 0.5). Here k is in the reciprocal axes of the conventional cell."], "on_the_method": {"known_error": "On compounds with a large volume per atom in our tests, it missed measured formation enthalpies by 0.06 eV per atom and volumes by 1.7% on average. Its competing phases and elements may have used any of our builds. Put on one zero, their energies agreed within 0.13 meV per atom in nine of ten, but about one magnetic run in fifty ended in another state."}}, "run_times": {"relaxation_and_ground_state": ["The learned potential PET-MAD, first guess at the structure, which DFT may not use (9 atoms): 11 s on 4 vCPUs (Intel Xeon).", "r²SCAN+rVV10 single point, 6 runs (9 atoms): from 6 s (32 k-points, light settings) to 13 s (30 k-points, spin-polarised) on 4 vCPUs (AMD EPYC), summing to 60 s.", "r²SCAN+rVV10 single point, 8 runs (spin-polarised): from 8 s (18 atoms, 16 k-points, light settings) to 43 s (18 atoms, 90 k-points) on 16 vCPUs, summing to 2.2 min.", "r²SCAN+rVV10 relaxation (9 atoms, 30 k-points, spin-polarised, 6 steps): 10 s on 16 vCPUs (Intel Xeon).", "r²SCAN+rVV10 single point with band energies, 3 runs (9 atoms, 180 k-points, spin-polarised): from 10 s (bands at 15 k-points) to 18 s (bands at 86 k-points) on 16 vCPUs (AMD EPYC), summing to 41 s.", "r²SCAN+rVV10 single point with band energies (9 atoms, 3×3×3 k-mesh, bands at 18 k-points, spin-polarised): 28 s on 4 vCPUs (Intel Xeon).", "r²SCAN+rVV10+SOC single point with band energies (9 atoms, 3×3×3 k-mesh, bands at 18 k-points): 28 s on 16 vCPUs (Intel Xeon).", "Together these used 63 vCPU-minutes."]}}